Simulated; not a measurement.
{"formula": "TlInNpCl6", "space_group": "P4_2nm", "property": "Bader charges", "method": {"name": "r²SCAN+U (U = 1 eV on Np), with Bader's analysis of the density", "program": "our DFT code", "known_error": "In our tests on over 100 crystals, our DFT code's and VASP's mean charges of an element differed by 0.01 e in the median, and by about 0.3 e at most, in perchlorates, where our DFT code's match a calculation with all the electrons."}, "notes": ["A Bader charge is not an oxidation state: in a salt it's usually smaller, and in an alloy it also counts how the atoms share the space.", "Our own script averages the atoms' charges, and gives any maximum of the density on a bond between two like atoms of a non-metal or metalloid to those atoms.", "The values leave out spin–orbit coupling.", "The remaining notes are on the crystal's structure and ground state.", "The ground state's moments on neptunium are the spins alone, without the orbital moments that spin–orbit coupling brings. The real moments on neptunium, and their order, may be quite different, or they may vanish.", "r²SCAN+U can choose the wrong magnetic order, or give one to a crystal that really has none."], "caution": "The crystal's structure or ground state is in some doubt; see the notes after the results.", "values": {"mean_charges_e": {"Tl": 0.8, "In": 0.86, "Np": 2.36, "Cl": -0.67}, "mean_basin_volumes_Å3": {"Tl": 33.6, "In": 32.0, "Np": 18.6, "Cl": 35.4}}, "structure": {"cell": {"a": 6.997, "c": 13.44}, "sites": [["Tl", "2a", 0, 0, 0], ["In", "2a", 0, 0, 0.3302], ["Np", "2a", 0, 0, 0.664], ["Cl", "4c", 0.1795, 0.1795, 0.5197], ["Cl", "4c", 0.1837, 0.1837, 0.805], ["Cl", "4c", 0.2358, 0.2358, 0.1654]], "relaxed_in": "r²SCAN+U (U = 1 eV on Np)", "starting_structure": "a calculated one from the Alexandria database"}, "ground_state": {"method": "r²SCAN+U", "program": "our DFT code", "energy_above_hull_meV_per_atom": 143, "magnetic_order": "ferromagnetic", "kind_of_order_is_decided_in_this_method": false}, "notes_on_the_results": {"notes": ["The basins leave out 10% of the cell, where the density is under 0.001 electrons per bohr³.", "The remaining notes are on the crystal's structure and ground state.", "The magnetic order is undecided, since the lowest states are too close to rank with confidence.", "The gap depends on the order: in r²SCAN+U and on the same k-points, another state, with opposed spins and no net moment, has a gap that is 0.13 eV wider."]}, "run_times": {"this_property": ["Our DFT code, r²SCAN+U single point with Bader charges (18 atoms, 64 k-points, spin-polarised): 64 s on 16 vCPUs (Intel Xeon)."]}}